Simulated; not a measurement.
{"material": "amorphous SiO₂/largely crystalline HfO₂ with an oxide layer of 50% Ga and 50% Gd", "family": "dipole layers between amorphous silica and largely crystalline hafnia", "design": {"dopant": "Ga", "codopant": "Gd", "share": 50}, "added_cations_1e14_per_cm2": {"Ga": 3.63, "Gd": 3.63}, "method": "Learned potentials made this structure. NEP89 quenched the two films, and PET-MAD relaxed them, and then, with every mass set to 25 u, melted the middle of the stack at 5000 K, held it at 3200 K for 4.5 ps, cooled it to 1400 K in 9 ps and then to 100 K, and relaxed it. r²SCAN in VASP at 420 eV (PAW, Γ point, dipole correction) then relaxed it for up to 12 steps, towards 0.12 eV/Å. Atoms tagged 0 stayed where the potentials put them, and those tagged 2 moved as one body. A threshold shift is the vacuum step of a blank, which is the same stack with a layer of HfO₂, less this stack's. The learned potential is poor for open 4f shells, so it melted Y in place of Gd, and only the DFT relaxation tells the two apart. There Gd is trivalent, with its 4f electrons held in the core, so their levels are left out of the gap. Our DFT code has no PAW file of Eu, Gd or Yb with 4f in the core, so VASP calculated these cells. The undoped ones are our DFT code's.", "check_against_measurements": "This method missed its check: for six elements, differences between mean shifts were 0.32 V off, where 0.25 was allowed and predicting no change gives 0.44. That supports a large change's direction, and not its size. The other quantities are unchecked. No measured shift was compared for Ga. Measured with Gd alone, in other stacks: about −0.35 V from a cap of unknown dose, though +0.11 V without the gate's silicon overlayer (Caraveo-Frescas et al., Applied Physics Letters, 2012).", "limits": "There is no silicon channel, gate metal or fixed charge, and the layer was put at the interface by hand. The potentials have no explicit long-range electrostatics. PET-MAD's energies favour large dipoles more than r²SCAN's do, so it probably exaggerates differences between layers. The slab's free faces can set its gap. The melt's height is fixed by an assumed volume for each oxide, which the added thickness mostly repeats.", "note": "This is one small glass. Its step scatters from glass to glass by 0.6 to 1.2 V, depending on the layer, so only the mean of many is a prediction. A state's shares are of its weight inside VASP's PAW spheres, and another division would give other shares.", "zero_of_the_shifts": "The blank only adds HfO₂ to HfO₂, which should shift nothing, yet its vacuum step lies 0.26 ± 0.05 V from that of the stack with no layer, for an unknown cause. So the zero of these shifts is unsure by about that much, and those from the blank were mostly more negative than the measured ones. This layer's mean shift is negative from the blank and positive from the stack with no layer, so the calculation doesn't show which way it moves a threshold.", "threshold_shift_of_all_cells_V": {"mean": -0.247, "standard_error": 0.072, "cells": 127, "mean_from_the_stack_with_no_layer": 0.017}, "r2SCAN": {"vacuum_step_hafnia_less_silica_eV": -2.589, "slab_gap_eV": 3.067, "highest_filled_state_shares": {"O": 0.97, "Si": 0.01, "Hf": 0.0, "Ga": 0.0, "Gd": 0.01}, "lowest_empty_state_shares": {"O": 0.29, "Si": 0.0, "Hf": 0.4, "Ga": 0.27, "Gd": 0.04}, "threshold_shift_V": 1.095, "largest_force_left_eV_per_angstrom": 0.141, "dopants": {"Ga": {"effective_coordination_number": 4.04, "oxygen_bond_angstrom": 1.87, "share_of_its_oxygens_on_Si": 0.31, "share_of_its_oxygens_on_Hf": 0.56}, "Gd": {"effective_coordination_number": 4.36, "oxygen_bond_angstrom": 2.228, "share_of_its_oxygens_on_Si": 0.53, "share_of_its_oxygens_on_Hf": 0.41}}, "Si_O_Si_bridges": 41, "oxygens_on_one_Si": 14, "O_O_bonds": 0}, "HSE06_on_that_structure": {"slab_gap_eV": 4.327}, "structure_from_the_learned_potentials": {"cell_angstrom": [10.5, 10.5, 29.0], "elements": "O Si Si O O Si Si O O Si O O Si O O O O O Si O O O O O O O O O Si O O Si O O O Si Si O O O Si O O O Si O O Si O O Si Si Si O Si O O O O Si O O Si Si Si O Si Si O O O O Hf Hf O Hf Hf O O O Hf Hf O O O O O O O O O O Hf O O O Hf Hf Hf O O O O O O Hf O Hf O O O O O O O O O Hf Hf Hf O O O Hf O O O Hf O O Hf Hf Hf O O Hf O O Hf O O Hf O Hf O O Ga Gd O O Gd O Gd Gd O O O Ga O Ga Ga O O O", "tags": "10001011111010010011000010101010111011110000100001011100011010100010011012111211221212221212222112122111222112121122222121111112121121222211112211111111111111111111", "positions_angstrom": [[10.489, 0.008, 9.999], [2.773, 7.508, 6.082], [5.548, 6.995, 6.886], [3.584, 1.217, 7.827], [4.32, 0.137, 10.376], [3.217, 6.475, 8.593], [10.314, 4.97, 10.625], [0.879, 1.097, 12.075], [6.622, 0.185, 12.004], [3.785, 8.743, 16.494], [7.566, 2.562, 9.317], [2.497, 7.604, 7.682], [3.339, 2.243, 13.53], [8.548, 8.969, 5.924], [0.393, 4.509, 6.661], [1.169, 8.834, 11.796], [6.854, 7.806, 7.398], [10.115, 5.268, 9.024], [3.812, 1.42, 9.44], [4.617, 9.112, 12.514], [9.142, 8.653, 8.495], [6.147, 5.694, 6.125], [2.276, 0.732, 5.695], [8.913, 0.657, 7.462], [0.769, 6.15, 11.287], [10.33, 0.14, 5.317], [10.112, 0.14, 15.182], [8.212, 4.478, 7.368], [0.262, 10.196, 11.565], [4.796, 1.503, 5.545], [8.953, 4.98, 11.385], [2.027, 4.667, 6.615], [2.936, 6.95, 10.159], [9.154, 10.144, 12.092], [4.911, 2.499, 9.896], [0.05, 9.358, 8.915], [6.145, 3.477, 9.479], [2.612, 3.008, 12.308], [4.409, 1.204, 12.909], [4.414, 9.286, 17.991], [6.69, 4.342, 6.825], [7.545, 0.778, 5.201], [4.416, 7.71, 5.93], [2.776, 3.269, 6.205], [7.724, 9.768, 11.133], [5.593, 3.934, 7.968], [2.401, 5.958, 5.647], [9.656, 5.201, 7.476], [9.346, 6.672, 6.866], [9.495, 3.427, 15.53], [8.824, 0.057, 5.929], [1.555, 2.389, 11.257], [1.485, 7.483, 10.766], [0.763, 8.058, 9.481], [1.202, 10.078, 6.022], [2.55, 5.073, 8.103], [4.798, 6.534, 8.247], [7.514, 8.211, 11.213], [2.331, 1.806, 9.97], [6.364, 1.635, 5.958], [6.28, 4.668, 10.507], [6.475, 1.238, 7.54], [9.716, 5.0, 14.908], [3.366, 1.736, 6.312], [7.773, 1.135, 8.524], [0.888, 9.844, 7.613], [4.94, 0.046, 11.888], [8.456, 7.984, 7.19], [6.737, 3.186, 5.713], [0.526, 3.505, 10.79], [7.724, 0.006, 9.696], [1.851, 8.677, 5.429], [4.529, 3.012, 19.657], [4.551, 2.164, 23.373], [8.069, 9.781, 18.181], [8.156, 3.118, 19.724], [0.935, 8.451, 19.667], [2.8, 1.016, 23.797], [4.564, 6.511, 18.509], [9.712, 7.266, 19.894], [2.798, 10.082, 22.27], [6.303, 10.08, 22.268], [9.534, 5.984, 16.24], [4.55, 3.417, 21.791], [2.158, 1.641, 14.488], [6.302, 8.707, 23.738], [9.801, 8.706, 23.749], [8.061, 8.669, 21.787], [6.206, 9.791, 20.07], [2.798, 6.268, 23.798], [7.95, 7.003, 18.036], [4.55, 0.692, 21.982], [9.798, 4.826, 22.274], [8.05, 5.945, 21.978], [6.301, 1.015, 23.796], [2.806, 9.802, 20.072], [8.019, 8.374, 19.682], [4.55, 7.415, 23.37], [2.619, 6.02, 18.082], [1.042, 8.669, 21.787], [8.053, 3.419, 21.79], [9.678, 9.786, 20.213], [6.34, 7.259, 20.0], [6.412, 1.955, 19.918], [1.049, 0.696, 21.981], [2.797, 4.828, 22.276], [4.549, 5.942, 21.984], [1.091, 3.329, 19.648], [6.438, 4.508, 20.185], [6.302, 3.457, 23.744], [2.891, 4.506, 19.947], [8.052, 0.696, 21.978], [8.153, 4.341, 18.075], [4.575, 1.392, 18.192], [1.049, 3.418, 21.794], [2.796, 8.708, 23.738], [6.3, 6.267, 23.797], [8.052, 2.162, 23.372], [6.3, 4.829, 22.273], [6.374, 5.719, 18.523], [4.551, 8.667, 21.787], [6.591, 2.624, 15.753], [2.645, 7.292, 19.837], [6.379, 0.529, 18.52], [0.73, 4.905, 14.447], [9.98, 2.019, 19.57], [9.79, 4.55, 20.101], [8.052, 7.415, 23.369], [0.862, 7.105, 18.086], [9.796, 3.455, 23.748], [2.724, 0.437, 18.324], [5.12, 4.029, 16.049], [1.047, 7.416, 23.371], [0.906, 4.505, 17.996], [9.797, 6.263, 23.799], [9.8, 10.077, 22.272], [9.8, 1.012, 23.799], [1.048, 5.943, 21.983], [4.478, 8.174, 19.754], [8.095, 1.718, 17.964], [2.642, 2.014, 19.658], [9.761, 5.898, 18.301], [2.8, 3.457, 23.749], [1.049, 2.162, 23.376], [5.008, 8.797, 15.502], [2.729, 10.006, 16.328], [8.1, 3.075, 16.637], [8.338, 0.358, 14.145], [3.262, 4.592, 16.749], [6.176, 6.742, 13.7], [7.251, 6.059, 11.855], [3.984, 3.347, 14.513], [1.663, 3.54, 15.783], [7.609, 7.012, 15.425], [0.78, 10.005, 18.302], [3.007, 7.374, 16.63], [7.399, 9.079, 14.455], [9.635, 0.382, 18.663], [5.329, 3.881, 18.067], [5.656, 8.456, 13.823], [1.286, 0.496, 15.669], [1.53, 1.711, 17.14], [6.222, 5.621, 16.382], [8.51, 5.58, 14.011]]}, "structure_after_r2SCAN": {"cell_angstrom": [10.5, 10.5, 29.0], "elements": "O Si Si O O Si Si O O Si O O Si O O O O O Si O O O O O O O O O Si O O Si O O O Si Si O O O Si O O O Si O O Si O O Si Si Si O Si O O O O Si O O Si Si Si O Si Si O O O O Hf Hf O Hf Hf O O O Hf Hf O O O O O O O O O O Hf O O O Hf Hf Hf O O O O O O Hf O Hf O O O O O O O O O Hf Hf Hf O O O Hf O O O Hf O O Hf Hf Hf O O Hf O O Hf O O Hf O Hf O O Ga Gd O O Gd O Gd Gd O O O Ga O Ga Ga O O O", "tags": "10001011111010010011000010101010111011110000100001011100011010100010011012111211221212221212222112122111222112121122222121111112121121222211112211111111111111111111", "positions_angstrom": [[10.456, -0.004, 10.005], [2.773, 7.508, 6.082], [5.548, 6.995, 6.886], [3.584, 1.217, 7.827], [4.306, 0.05, 10.348], [3.217, 6.475, 8.593], [10.304, 4.943, 10.615], [0.759, 1.064, 12.076], [6.565, 0.074, 12.0], [3.615, 8.41, 16.546], [7.56, 2.557, 9.318], [2.497, 7.604, 7.682], [3.228, 2.064, 13.52], [8.548, 8.969, 5.924], [0.393, 4.509, 6.661], [1.137, 8.804, 11.803], [6.854, 7.806, 7.398], [10.115, 5.268, 9.024], [3.795, 1.353, 9.439], [4.494, 9.054, 12.541], [9.142, 8.653, 8.495], [6.147, 5.694, 6.125], [2.276, 0.732, 5.695], [8.913, 0.657, 7.462], [0.755, 6.122, 11.284], [10.33, 0.14, 5.317], [10.021, -0.147, 15.055], [8.212, 4.478, 7.368], [0.193, 10.141, 11.568], [4.796, 1.503, 5.545], [8.95, 4.94, 11.394], [2.027, 4.667, 6.615], [2.922, 6.936, 10.161], [9.081, 10.033, 12.063], [4.9, 2.426, 9.88], [0.05, 9.358, 8.915], [6.114, 3.425, 9.464], [2.493, 2.905, 12.36], [4.375, 1.138, 12.877], [4.255, 8.947, 18.039], [6.69, 4.342, 6.825], [7.545, 0.778, 5.201], [4.416, 7.71, 5.93], [2.776, 3.269, 6.205], [7.666, 9.696, 11.086], [5.593, 3.934, 7.968], [2.401, 5.958, 5.647], [9.656, 5.201, 7.476], [9.346, 6.672, 6.866], [9.156, 3.037, 15.497], [8.824, 0.057, 5.929], [1.481, 2.323, 11.245], [1.47, 7.458, 10.766], [0.757, 8.056, 9.486], [1.202, 10.078, 6.022], [2.55, 5.073, 8.103], [4.798, 6.534, 8.247], [7.426, 8.145, 11.151], [2.322, 1.711, 10.015], [6.364, 1.635, 5.958], [6.21, 4.6, 10.513], [6.475, 1.238, 7.54], [9.405, 4.635, 14.942], [3.366, 1.736, 6.312], [7.773, 1.135, 8.524], [0.888, 9.844, 7.613], [4.889, -0.046, 11.871], [8.456, 7.984, 7.19], [6.737, 3.186, 5.713], [0.515, 3.472, 10.735], [7.688, -0.004, 9.688], [1.851, 8.677, 5.429], [4.255, 2.657, 19.664], [4.278, 1.77, 23.381], [7.796, 9.436, 18.225], [7.854, 2.752, 19.74], [0.657, 8.095, 19.676], [2.527, 0.621, 23.805], [4.275, 6.138, 18.604], [9.448, 6.913, 19.93], [2.525, 9.687, 22.278], [6.03, 9.686, 22.276], [9.234, 5.574, 16.308], [4.278, 3.023, 21.799], [2.105, 1.323, 14.453], [6.03, 8.313, 23.746], [9.528, 8.312, 23.757], [7.789, 8.275, 21.794], [5.952, 9.423, 20.116], [2.525, 5.874, 23.806], [7.694, 6.653, 18.108], [4.278, 0.298, 21.99], [9.525, 4.432, 22.282], [7.777, 5.551, 21.986], [6.029, 0.621, 23.804], [2.555, 9.444, 20.079], [7.751, 8.011, 19.708], [4.277, 7.02, 23.378], [2.334, 5.701, 18.123], [0.769, 8.274, 21.794], [7.78, 3.025, 21.797], [9.416, 9.425, 20.235], [6.07, 6.91, 20.032], [6.12, 1.597, 19.956], [0.777, 0.302, 21.989], [2.524, 4.434, 22.284], [4.276, 5.548, 21.991], [0.812, 2.988, 19.676], [6.172, 4.146, 20.21], [6.029, 3.062, 23.752], [2.601, 4.142, 20.005], [7.78, 0.301, 21.986], [7.867, 3.997, 18.121], [4.306, 1.053, 18.243], [0.776, 3.023, 21.802], [2.523, 8.314, 23.746], [6.027, 5.873, 23.804], [7.78, 1.768, 23.379], [6.027, 4.434, 22.281], [6.098, 5.391, 18.571], [4.278, 8.273, 21.794], [6.272, 2.374, 15.763], [2.355, 6.956, 19.859], [6.082, 0.162, 18.571], [0.424, 4.583, 14.489], [9.703, 1.681, 19.54], [9.51, 4.18, 20.129], [7.779, 7.02, 23.377], [0.564, 6.77, 18.106], [9.523, 3.06, 23.756], [2.458, 0.107, 18.338], [4.869, 3.785, 16.101], [0.774, 7.021, 23.378], [0.643, 4.173, 18.043], [9.524, 5.869, 23.806], [9.528, 9.682, 22.279], [9.527, 0.617, 23.807], [0.775, 5.549, 21.99], [4.204, 7.816, 19.782], [7.75, 1.381, 17.991], [2.347, 1.673, 19.643], [9.49, 5.539, 18.342], [2.527, 3.063, 23.757], [0.776, 1.767, 23.384], [4.843, 8.381, 15.56], [2.585, 9.687, 16.356], [7.786, 2.756, 16.67], [8.201, 0.264, 14.11], [3.011, 4.296, 16.823], [6.043, 6.626, 13.676], [7.181, 5.984, 11.826], [3.75, 3.187, 14.558], [1.466, 3.222, 15.757], [7.364, 6.787, 15.455], [0.535, 9.671, 18.337], [2.767, 7.083, 16.736], [7.207, 8.992, 14.525], [9.367, 0.025, 18.674], [5.069, 3.546, 18.1], [5.519, 8.343, 13.834], [1.185, 0.17, 15.592], [1.341, 1.354, 17.108], [5.948, 5.375, 16.445], [8.221, 5.258, 14.053]]}, "run_times": ["melt and quench of 2 cells with the learned potential PET-MAD, 64 runs (164 atoms): 2,057 to 6,006 s each on 4 vCPUs (AMD EPYC, Intel Xeon).", "r²SCAN relaxation in VASP, 128 runs (164 atoms): 803 to 10,857 s each on 16 vCPUs (AMD EPYC, Intel Xeon).", "HSE06 single point in VASP, 4 runs (164 atoms): 1,574 to 2,315 s each on 16 vCPUs (AMD EPYC, Intel Xeon)."]}